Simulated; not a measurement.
{"formula": "HgCd2Te2Se", "space_group": "Cmc2_1", "property": "point defect", "of": {"defect": "Hg vacancy"}, "method": {"name": "r²SCAN+rVV10 supercell at one k-point, searched from several starting structures in PBEsol, corrected for its size, and set against HSE06's band edges", "program": "VASP 6.6.1, with our DFT code for the band edges and the permittivity, and pydefect 0.10.1 for the correction"}, "notes": ["Charges from +4 to −2 were calculated, in a supercell of 48 atoms whose images lie 10.8 Å apart. There, at one mean-value k-point, away from Γ, VASP relaxed 33 defect structures with PBEsol, and then, with r²SCAN+rVV10, the best at each charge that the defect held. A relaxation stops, often at its first step in the second functional, once it is predicted to gain under 4 meV more in the first or 8 meV in the second, and that gain is counted. One that runs out of steps may have up to 50 meV left. The size correction (after Kumagai and Oba) uses a static permittivity of 12.6 to 13.7 by axis.", "The remaining notes are on the crystal's structure and ground state.", "Without spin–orbit coupling, a narrow gap in r²SCAN+rVV10 of a compound of Sb, Te, Hg or Tl can be too wide as well as too narrow.", "With spin–orbit coupling a gap in r²SCAN+rVV10 is usually too narrow, so it needn't be nearer the real one than the gap without."], "caution": "Some of these results are doubtful; see the notes after them.", "structure": {"cell": {"a": 13.528, "b": 7.801, "c": 7.404}, "sites": [["Hg", "4a", 0, 0.1631, 0], ["Cd", "8b", 0.158, 0.3232, 0.4751], ["Te", "8b", 0.1656, 0.3336, 0.8561], ["Se", "4a", 0, 0.1575, 0.361]], "relaxed_in": "r²SCAN+rVV10", "starting_structure": "a calculated one from the Alexandria database"}, "values": {"host_band_gap_eV": 1.01, "stable_charges": [2, 0, -2], "transition_levels": [{"charges": "+2/0", "above_valence_band_eV": 0.02, "below_conduction_band_eV": 0.99}, {"charges": "0/-2", "above_valence_band_eV": 0.4, "below_conduction_band_eV": 0.61}], "formation_energy_with_fermi_level_at_valence_band_top_eV": {"+4": 2.38, "+3": 1.86, "+2": 1.54, "+1": 1.75, "0": 1.59, "-1": 2.17, "-2": 2.38}, "formation_energy_with_fermi_level_in_mid_gap_eV": 1.37, "growth_for_these_energies": {"favours_the_defect": "most", "chemical_potentials_from_elements_at_0_K_eV": {"Hg": -0.32}, "in_equilibrium_with": ["the phases into which the crystal would decompose, in its place", "elemental Te", "solid HgTe from the Materials Project"]}, "opposite_growth": {"chemical_potentials_from_elements_at_0_K_eV": {"Hg": 0.0}, "in_equilibrium_with": ["the phases into which the crystal would decompose, in its place", "elemental Hg"], "adds_to_formation_energy_eV": 0.32}, "capture_of_a_carrier": {"charge_before": -1, "captures": "hole", "zero_phonon_line_eV": 0.58, "relaxation_energy_eV": 0.19, "mean_phonon_energy_meV": 3, "huang_rhys_factor": 61.2, "classical_barrier_to_nonradiative_capture_eV": 0.2, "emission_peak_if_radiative_eV": 0.39, "emission_width_at_300_K_eV": 0.23}}, "ground_state": {"method": "r²SCAN+rVV10", "program": "our DFT code", "energy_above_hull_meV_per_atom": 35, "magnetic_order": "none"}, "notes_on_the_results": {"notes": ["Aligned by the mean electrostatic potential, HSE06's valence-band top lies 0.22 eV below r²SCAN+rVV10's, and its conduction-band bottom 0.22 eV above r²SCAN+rVV10's, whose gap is 0.57 eV with the supercell's settings. These values leave out spin–orbit coupling, which narrows the ground state's gap by 0.19 eV. Unless it is said below, a deep level stays put while those edges move, so its depth changes by that edge's shift.", "The level (+2/0) takes more than one electron at once (negative U), and there the charge +1 lies 0.19 eV higher. The level (0/−2) takes more than one electron at once (negative U), and there the charge −1 lies 0.18 eV higher.", "At a charge of −2, its 2 nearest Se (at first 2.67 to 2.70 Å away) move about 0.2 Å inwards, and its 2 nearest Te (at first 2.81 Å away) move about 0.35 Å inwards. At a charge of 0, its 2 nearest Se (at first 2.67 to 2.70 Å away) move about 0.3 Å inwards, and its 2 nearest Te (at first 2.81 Å away) move about 0.7 Å inwards, and two Te have formed a bond of 2.82 Å. At a charge of +2, one Te atom nearby moves 2.1 Å towards the site, and then has 1 Se at 2.58 Å and 1 Te at 2.77 Å.", "These energies put the crystal 35 meV per atom above its competing phases of other formulas, so it is taken as level with them, which narrows the chemical potentials' range or fixes them.", "At a charge of −1 the defect can capture a hole from the valence-band top, which frees 0.58 eV. The atoms then move, by 16.5 amu^½ Å in mass-weighted distance, and give 0.19 eV to phonons, so the emission peaks at 0.39 eV. Of that relaxation, 0.04 eV is the correction for the cell's size, mostly for the ions' polarisation beyond it. The motion and its forces are only those within the cell. By the forces that set off that motion, the phonons' mean energy is 3 meV, and so the Huang–Rhys factor is 61. That makes the band 0.06 eV wide at half its height in the cold, and 0.23 eV at 300 K. The two states' parabolas cross 0.20 eV up, which is the classical barrier to capture without light. Any error in HSE06's gap passes into these energies. This capture is at the level (0/−1), 0.58 eV above the valence-band top and 0.43 eV below the conduction-band bottom. That isn't among the levels above, since the state at a charge of −1 misses being stable by 0.18 eV where it comes nearest. In that state, with one unpaired electron, its 2 nearest Se (at first 2.67 to 2.70 Å away) move about 0.2 Å inwards, and its 2 nearest Te (at first 2.81 Å away) move about 0.35 Å inwards. Stiff modes rule the phonons' mean energy, so the Huang–Rhys factor is a lower bound. In our tests in GaN, this method's emission peaks were 0.15 to 0.9 eV too low.", "At a charge of 0 or above, the vacancy's holes can bond the anions around it in many ways. So further starting structures brought those anions together, or moved one towards the empty site. The most promising new structures, if any, were also relaxed in r²SCAN+rVV10, and count where it finds them clearly lower. A still lower one isn't ruled out. That near the valence-band top, and at so high a charge, (+2/0) may not lie in the gap at all, given the error of the correction for the cell's size.", "At a charge of +4 and +3, where it isn't stable, the last carriers may be the band's own, which only so small a cell holds near the defect. The level (+2/0) lies inside r²SCAN's own valence band, and would leave the gap if it moved with that edge to HSE06's. Only the nearest neighbours are listed, so longer bonds may be left out."], "on_the_method": {"known_error": "This sort of defect wasn't checked systematically, but donors' levels deeper than 0.1 eV were 0.4 eV from measured ones on average, and anion vacancies' 0.6 eV; formation energies were 0.5 eV off for Schottky and Frenkel pairs, nearly all in halides, and a like calculation of neutral oxygen vacancies was 0.8 eV off."}}, "run_times": {"this_property": ["Our DFT code, r²SCAN single point, 2 runs (12 atoms): 14 s (3×3×3 k-mesh) and 35 s (5×5×5 k-mesh) on 4 vCPUs (AMD EPYC).", "Our DFT code, r²SCAN single point with band energies (12 atoms, 72 k-points, bands at 76 k-points): 23 s on 16 vCPUs (AMD EPYC).", "Our DFT code, r²SCAN single point with band energies (12 atoms, 72 k-points, bands at 4 k-points): 23 s on 4 vCPUs (AMD EPYC).", "Our DFT code, HSE06 single point (12 atoms, 36 k-points): 2.3 min on 16 vCPUs (AMD EPYC).", "Our DFT code, r²SCAN single point with band energies (12 atoms, 60 k-points, bands at 4 k-points): 24 s on 4 vCPUs (AMD EPYC).", "Our DFT code, r²SCAN DFPT Γ-point phonons, permittivity and Born charges with their ground state (12 atoms, 5×5×5 k-mesh, further k-points of its own for the field's response): 3.7 min on 16 vCPUs (AMD EPYC).", "pydefect, finite-size charge corrections, 33 runs: 2 to 3 s each on 4 vCPUs (AMD EPYC), summing to 71 s.", "Its runs, timed or not, include those on the perfect crystal, and any on an element, but not those behind its hull of competing phases."]}}